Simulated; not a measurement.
{"formula": "NdIrSi3", "space_group": "I4mm", "property": "electron–phonon coupling and superconductivity", "method": {"name": "Harmonic phonons and their coupling to the electrons by linear response in r²SCAN, without spin–orbit coupling, and then the isotropic Eliashberg equations, with an assumed μ* of 0.13, the conventional value (arXiv:cond-mat/9604124), which we take at the phonons' root mean square energy", "program": "our DFT code", "known_error": "In our tests on 39 superconductors it gave 0.3 to 5.5 times the measured transition temperature, and typically 1.3 times, on 20 its λ was typically 1.5 times the value inferred from experiment, and a few metals that hardly superconduct, or don't, got transitions of up to 12 K, but no crystal in those tests has 4f moments."}, "notes": ["The mesh of phonons stands for a supercell 12 Å wide. The electrons' smearing of 0.4 eV, with which the phonons were calculated, can hide a weak charge-density wave. For the sums over the Fermi surface, the phonons and their coupling were interpolated onto a much denser mesh.", "The 4f moments of Nd, which would break the pairs and could remove any transition, are left out. Spin–orbit coupling is left out, which may matter with Ir.", "Our own script gets the gap at 0 K, which is Δ and not 2Δ, from the isotropic transition by Mitrović's fit, the coherence length from that gap, and the penetration depth from λ and the plasma energy, as means over directions for a crystal without defects.", "The remaining notes are on the crystal's structure and ground state.", "Nd is calculated as trivalent, with its 4f electrons held in the core, so their moment and levels are left out. Its PAW file is pslibrary's, regenerated with an added f projector that was set by agreement with VASP.", "The ground state's values with spin–orbit coupling are our DFT code's without it, plus the changes that VASP finds in r²SCAN, since our DFT code can't add it with our PAW files that hold 4f electrons in the core."], "caution": "Some of these results are doubtful; see the notes after them.", "values": {"electron_phonon_coupling_lambda": 0.44, "lambda_by_the_element_that_moves": {"Nd": 0.09, "Ir": 0.08, "Si": 0.27}, "three_lowest_branches_share_of_lambda_percent": 22, "most_strongly_coupled_share_of_the_zone_that_gives_half_of_lambda_percent": 39, "superconducting_temperature_without_4f_moments_K": 0.71, "superconducting_temperature_at_other_mu_star_without_4f_moments_K": {"0.10": 1.4, "0.16": 0.29}, "superconducting_temperature_anisotropic_without_4f_moments_K": 0.79, "superconducting_temperature_by_mcmillans_formula_without_4f_moments_K": 0.85, "superconducting_temperature_by_allen_and_dynes_formula_without_4f_moments_K": 0.87, "superconducting_gap_without_4f_moments_meV": 0.11, "london_penetration_depth_without_4f_moments_nm": 58, "coherence_length_without_4f_moments_nm": 870, "sommerfeld_coefficient_with_phonon_enhancement_mJ_per_K2_per_mol_of_formula_units": 4.7, "states_of_both_spins_at_fermi_level_per_eV_per_atom": 0.27, "plasma_energy_eV": 4.1, "root_mean_square_fermi_speed_1e6_m_per_s": 0.64, "coupling_weighted_logarithmic_mean_phonon_energy_meV": 21, "coupling_weighted_root_mean_square_phonon_energy_meV": 27, "lambda_times_mean_square_phonon_energy_meV2": 320, "phonon_energy_below_which_half_of_lambda_lies_meV": 18, "highest_phonon_energy_meV": 55}, "structure": {"cell": {"a": 4.246, "c": 9.818}, "sites": [["Nd", "2a", 0, 0, 0], ["Ir", "2a", 0, 0, 0.3445], ["Si", "2a", 0, 0, 0.5848], ["Si", "4b", 0, 0.5, 0.2357]], "relaxed_in": "r²SCAN", "starting_structure": "a calculated one from the Materials Project"}, "ground_state": {"method": "r²SCAN", "program": "our DFT code", "energy_above_hull_meV_per_atom": 0, "magnetic_order_without_4f_moments": "none"}, "notes_on_the_results": {"notes": ["The anisotropic transition temperature is from equations that let the gap vary over the Fermi surface, and follow the density of states away from the Fermi level. At a quarter of that temperature, the middle 90% of the states at the Fermi level have gaps of 0.094 to 0.155 meV, a spread of 53% of their mean. With a transition under 1 K, that spread is unsure, and isn't among the values.", "With an eighth of the points on the mesh for the Fermi surface, λ comes out 2% higher, and the transition within 0.1 K. The full mesh's density of states is within 3% of the converged one. The phonons' own mesh wasn't refined. At q = (0.5, 0, 0.5) in the reciprocal axes of the cell that is given, where a distortion would double the primitive cell, the phonons are merely interpolated, so an instability there could be missed."]}, "run_times": {"this_property": ["Our DFT code, r²SCAN single point, 2 runs (5 atoms): 7 s (128 k-points) and 15 s (972 k-points) on 4 vCPUs (AMD EPYC).", "Our DFT code, r²SCAN relaxation (5 atoms, 432 k-points, 4 steps): 10 s on 4 vCPUs (AMD EPYC).", "Our DFT code, r²SCAN DFPT electron–phonon coupling with its ground state, Boltzmann resistivity and Eliashberg equations (5 atoms, 432 k-points, 16-point q-mesh, 8,192-point fine k- and q-mesh): 32 min on 16 vCPUs (AMD EPYC).", "Together these used 8.6 vCPU-hours."]}}